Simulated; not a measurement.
{"formula": "NiPtSi", "space_group": "Pnma", "property": "optical response and colour of a metal", "method": {"name": "r²SCAN", "program": "dft", "known_error": "In our tests on 21 metals, its reflectance near 633 nm missed the measured one by 4 percentage points in the median, but by 19 to 28 in copper, TiN and AuAl₂, and in an earlier test by 38 in VN."}, "notes": ["The spectrum is that of independent particles, without local fields or spin–orbit coupling. The free electrons' damping isn't calculated, but taken as 0.1 eV. The transitions between bands are smeared by 0.1 eV, and their lifetimes, which would smooth peaks and dips, are left out.", "A reflectance is a flat surface's at normal incidence, and the colour is that of its mirror reflection in daylight. They and ε are means over polarisations. The film is free-standing and has that mean ε, and the sunlight is AM1.5G. The sphere is far smaller than the wavelength, and a value for a range is a mean over photon energy.", "The lowest plasmon is taken as the first energy at which ε₁ rises through zero with an ε₂ under 2, or under 5 if that zero is sharp. The strongest peak of energy loss can lie far higher. Over 8 eV ε₁ often grazes zero, so the plasmon can be many eV wide, and another zero could have counted. Its energy hasn't been tested against measurement."], "structure": {"cell": {"a": 7.881, "b": 3.907, "c": 5.402}, "sites": [["Ni", "4c", 0.1261, 0.25, 0.0078], ["Pt", "4c", 0.1298, 0.25, 0.5081], ["Si", "4c", 0.3803, 0.25, 0.2672]], "relaxed_in": "r²SCAN", "starting_structure": "a calculated one from the Alexandria database"}, "values": {"unscreened_plasma_energy_of_free_electrons_eV": 5.65, "least_unscreened_plasma_energy_over_polarisations_eV": 4.61, "polarisation_of_plasmon_and_onset": "along b", "lowest_plasmon_eV": 21.34, "interband_onset_eV": null, "reflectance_percent": {"450 nm": 47, "550 nm": 58, "633 nm": 64, "650 nm": 65}, "permittivity_at_633_nm": {"ε1": -8.8, "ε2": 15}, "interband_ε2": {"0.5 eV": 93, "0.75 eV": 37, "1 eV": 27, "1.25 eV": 23, "1.5 eV": 21, "2 eV": 15, "3 eV": 9.8, "5 eV": 7.5}, "plasmonic_quality_−ε1/ε2_at_633_nm": 0.57, "colour_CIELAB": {"L*": 81, "a*": 1, "b*": 10, "C*": 10}, "sunlight_absorbed_by_an_opaque_piece_percent": 34, "daylight_through_a_10_nm_film_percent": 31, "width_of_hyperbolic_range_eV": 0.0, "absorption_of_a_small_sphere_in_water_um2_per_um3": {"400 to 700 nm": 22, "700 to 1350 nm": 4.7}, "mean_interband_ε2_from_800_to_2500_nm": 34}, "ground_state": {"method": "r²SCAN", "program": "dft", "energy_above_hull_meV_per_atom": 63, "magnetic_order": "none"}, "notes_on_the_results": {"notes": ["The free electrons' plasma energy is 5.65 eV (6.0 along a, 6.2 along b and 4.6 along c). The plasmon is given for light polarised along b, where the crystal conducts best. That polarisation's ε₁ first rises through zero at 4.10 eV, but with an ε₂ of 8.2 that is too damped to count as a plasmon. The lowest zero that is sharp, or has little loss, is the plasmon at 21.34 eV.", "For light polarised along b, the ε₂ of the transitions between bands is already over 1 at 0.3 eV, the lowest energy that is looked at, so no onset is given. A clear window, in which it stays under 1 just above the plasmon, is looked for only where the plasmon lies under 5 eV.", "At 633 nm, depending on the polarisation, it reflects 65% along a, 67% along b and 60% along c, a contrast of 6 points by the unrounded values.", "The absorption of a small sphere of it in water has no strong, clear peak between 0.5 and 5 eV, but rises to 66 μm² per μm³ by 5 eV. The sphere's plasmon needs ε₁ near −3.5 and a small ε₂.", "From 3.04 eV to 3.99 eV, ε₁ is negative for one polarisation and positive for another, and that is the widest of several such stretches. But to count as hyperbolic it has to be larger in size than ε₂ in both, and no such range is 0.05 eV wide. Within that stretch it comes nearest at 3.83 eV, where ε is −1.3 + 9.3i along a, −0.20 + 8.7i along b and 1.6 + 12i along c.", "The remaining notes are on the crystal's structure and ground state.", "The crystal lies 63 meV per atom above another structure of this formula, one from OQMD in space group P4/nmm."]}, "run_times": {"this_property": ["r²SCAN single point with independent-particle optics (12 atoms, 336 k-points, 84-point k-mesh for the optics, 176 bands, k·p interpolation between the k-points): 1.9 min on 4 vCPUs (AMD EPYC)."]}}